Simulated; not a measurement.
{"formula": "Mg4Ta2O9", "space_group": "P-3c1", "property": "Raman spectrum", "method": {"name": "harmonic modes at Γ, from force constants, Born charges and Raman tensors by perturbation theory in r²SCAN, with Placzek's formula for a powder's areas at 532 nm and 300 K, off resonance", "program": "The DFT code, with our own scripts for the modes, their symmetries and their areas", "known_error": "In our tests on 40 insulators, half of 110 measured Raman lines were met within 1.4%, and nine in ten within 7%; the line of largest area was the one that is measured strongest in 8 of 10 crystals (whose spectra we took from memory), and no efficiency was set against a measured one."}, "notes": ["Strongest means of largest area. Widths aren't calculated, and a narrow line may stand taller.", "The values leave out spin–orbit coupling.", "The remaining notes are on the crystal's structure and ground state.", "In a wide-gap oxide of Ti, V, Nb, Ta, Mo or W, the gap in r²SCAN is typically 0 to 15% below the measured edge of absorption, by our tests."], "structure": {"cell": {"a": 5.156, "c": 14.03}, "sites": [["Mg", "4d", "1/3", "2/3", 0.0162], ["Mg", "4d", "1/3", "2/3", 0.3094], ["Ta", "4c", 0, 0, 0.1426], ["O", "6f", 0.2885, 0, 0.25], ["O", "12g", 0.0287, 0.3467, 0.9153]], "relaxed_in": "r²SCAN", "starting_structure": "a measured one from the Crystallography Open Database"}, "values": {"lines_allowed_by_symmetry": 22, "strongest_line_cm-1": 818, "strongest_line_percent_of_area": 44, "strongest_line_efficiency_1e-9_per_cm_per_sr": 120, "total_efficiency_1e-9_per_cm_per_sr": 270, "lines": [{"frequency_cm-1": 82, "symmetry": "Eg", "area_percent_of_strongest": "<1", "kinetic_energy_and_motion": "Ta 66%, O 22%"}, {"frequency_cm-1": 118, "symmetry": "Eg", "area_percent_of_strongest": 21, "kinetic_energy_and_motion": "Ta 89%"}, {"frequency_cm-1": 199, "symmetry": "A1g", "area_percent_of_strongest": 2, "kinetic_energy_and_motion": "Ta 60%, Mg 37%"}, {"frequency_cm-1": 252, "symmetry": "A1g", "area_percent_of_strongest": 1, "kinetic_energy_and_motion": "Mg 61%, Ta 28%"}, {"frequency_cm-1": 257, "symmetry": "Eg", "area_percent_of_strongest": 5, "kinetic_energy_and_motion": "O 89%"}, {"frequency_cm-1": 266, "symmetry": "Eg", "area_percent_of_strongest": "<1", "kinetic_energy_and_motion": "O 86%"}, {"frequency_cm-1": 307, "symmetry": "Eg", "area_percent_of_strongest": "<1", "kinetic_energy_and_motion": "Mg 56%, O 25%, Ta 19%"}, {"frequency_cm-1": 324, "symmetry": "A1g", "area_percent_of_strongest": 4, "kinetic_energy_and_motion": "Mg 84%"}, {"frequency_cm-1": 327, "symmetry": "Eg", "area_percent_of_strongest": 16, "kinetic_energy_and_motion": "O 56%, Mg 41%; stretches Mg–O"}, {"frequency_cm-1": 338, "symmetry": "Eg", "area_percent_of_strongest": 6, "kinetic_energy_and_motion": "O 56%, Mg 43%"}, {"frequency_cm-1": 362, "symmetry": "Eg", "area_percent_of_strongest": 7, "kinetic_energy_and_motion": "Mg 77%, O 21%; stretches Mg–O"}, {"frequency_cm-1": 377, "symmetry": "A1g", "area_percent_of_strongest": 6, "kinetic_energy_and_motion": "O 85%"}, {"frequency_cm-1": 380, "symmetry": "Eg", "area_percent_of_strongest": 11, "kinetic_energy_and_motion": "Mg 67%, O 31%; stretches Mg–O"}, {"frequency_cm-1": 401, "symmetry": "Eg", "area_percent_of_strongest": 10, "kinetic_energy_and_motion": "O 57%, Mg 39%; stretches Mg–O"}, {"frequency_cm-1": 419, "symmetry": "Eg", "area_percent_of_strongest": 3, "kinetic_energy_and_motion": "O 69%, Mg 30%; stretches Mg–O"}, {"frequency_cm-1": 458, "symmetry": "A1g", "area_percent_of_strongest": 3, "kinetic_energy_and_motion": "O 95%; stretches Mg–O"}, {"frequency_cm-1": 484, "symmetry": "Eg", "area_percent_of_strongest": 6, "kinetic_energy_and_motion": "O 95%; stretches Ta–O"}, {"frequency_cm-1": 581, "symmetry": "Eg", "area_percent_of_strongest": 8, "kinetic_energy_and_motion": "O 96%; stretches Mg–O"}, {"frequency_cm-1": 637, "symmetry": "A1g", "area_percent_of_strongest": 10, "kinetic_energy_and_motion": "O 97%; stretches Ta–O"}, {"frequency_cm-1": 674, "symmetry": "Eg", "area_percent_of_strongest": 3, "kinetic_energy_and_motion": "O 95%; stretches Ta–O"}, {"frequency_cm-1": 675, "symmetry": "Eg", "area_percent_of_strongest": 3, "kinetic_energy_and_motion": "O 94%; stretches Ta–O"}, {"frequency_cm-1": 818, "symmetry": "A1g", "area_percent_of_strongest": 100, "kinetic_energy_and_motion": "O 97%; stretches Ta–O"}], "optical_modes_by_where_symmetry_allows_them": {"Raman": "7A1g + 15Eg", "infrared": "7A2u + 14Eu", "neither Raman nor infrared": "7A1u + 8A2g"}, "mean_electronic_permittivity": 3.59}, "ground_state": {"method": "r²SCAN", "program": "dft", "energy_above_hull_meV_per_atom": 0, "magnetic_order": "none"}, "notes_on_the_results": {"notes": ["A separate calculation of its harmonic spectrum, by frozen waves, found no imaginary mode at its own wavevectors."]}, "run_times": {"this_property": ["r²SCAN DFPT Γ-point phonons, permittivity and Born charges with their ground state (30 atoms, 36 k-points, 36-point k-mesh for the density and further k-points of its own for the field's response): 61 s on 16 vCPUs (AMD EPYC).", "r²SCAN DFPT Raman tensors and χ⁽²⁾ with their ground state (30 atoms, 18 k-points, 32-point k-mesh for the density and further k-points of its own for the field's response): 45 s on 16 vCPUs (AMD EPYC).", "Together these used 28 vCPU-minutes."]}}